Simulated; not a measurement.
{"material": "K(110) on C-ended Ti₃AlC(111) (antiperovskite structure)", "family": "metal films on conducting carbides and nitrides", "design": {"metal": "K(110)", "substrate": "Ti3AlC(111):C"}, "interface": "K(110) on C-ended Ti₃AlC(111) (antiperovskite structure)", "metal_structure": "bcc", "model": "A clean film on a clean face, at 0 K. It is strained to a common cell with at least six of its atoms to a layer, and never to a smaller one or a multiple of that, even where the two lattices match, so it usually meets the face at many different sites. The work of adhesion is the work to part them, or twice the metal's surface energy if that is less. The contact angle follows from it by the Young–Dupré equation.", "method": "r²SCAN+rVV10 with PAW at 450 eV, in the DFT code. The learned potential PET-MAD searched for the face's reconstruction and the film's placing, and DFT relaxed the lowest that it found, with the ceramic's lower half held and the film's outer layers rigid. There is no dipole correction. Each material's crystal and surface energy, and an insulator's band edges, were calculated once beforehand, and aren't among this design's timed runs.", "check_against_measurements": {"summary": "The work of adhesion was compared with published wetting, mostly read at second hand (Samsonov 1980, Xiao 1996, Nicholas 1998, Frage 2002, and others). Nearly all is of liquid drops, whose works were divided by 0.78, the median ratio of the liquids' measured tensions to the calculated surface energies. Only six pairs on these crystals were scored, too few for a verdict. Changes between Ag, Cu, Co and Ni on TiN were 0.89 J/m² off, against 1.68 for predicting none. The one change of substrate was 2.7 J/m² off, against a single doubtful angle for Co on ZrN, so the least change is supported only for a change of metal. On TiN and TiC, Ag, Cu, Co and Sn came out 0.5 to 1.2 J/m² too high. Pairs that reacted in the laboratory or were disputed were left out, though some are allowed here, such as Co on TiC. The angle was not scored, and the height is unchecked. Those six are all on the rock salt structure. Two that were found later, Cu on Mo₂C and Ag on Ti₂SnC, were missed by 0.1 and 0.2 J/m². The second was calculated to wet fully, so its value is just twice silver's surface energy. The other structures are unchecked, as are films of Sb, Bi and compounds.", "properties": {"work of adhesion": {"bar": "missed, with an error in a change of 1.30 J/m² where at most 0.45 was allowed, on 4 independent changes where 8 were needed", "least_change_taken_as_resolved": "1.5 J/m²"}}}, "known_limit": "The work to part is the strained film's, while the metal's surface energy is the unstrained one. The contact angle, the cap on the work of adhesion and any interface energy therefore mix the two, and may be biased where the strain changes the film's area by over 5%, as it does in this cell. The size of that bias wasn't calculated.", "warnings": ["This face's ending names its highest atoms, or an ionic crystal's highest cation, which needn't make up its whole outer plane."], "work_of_adhesion_J_per_m2": 0.26, "work_to_part_J_per_m2": 1.32, "work_to_part_before_sides_relax_J_per_m2": 1.38, "work_to_part_by_PET_MAD_J_per_m2": 1.04, "given_back_as_sides_relax_J_per_m2": {"film": 0.03, "ceramic": 0.04}, "contact_angle_degrees": 0, "metal_surface_energy_J_per_m2": 0.13, "ceramic_surface_energy_mean_of_both_faces_J_per_m2": 2.89, "first_layer_above_highest_ceramic_atom_angstrom": 2.09, "first_layer_to_nearest_ceramic_atom": {"K–Ti": {"least_angstrom": 3.27, "mean_angstrom": 3.46, "film_atoms": 8, "film_atoms_near_the_least": 7, "near_means_within_angstrom": 0.35}, "K–Al": {"least_angstrom": 3.3, "mean_angstrom": 3.8, "film_atoms": 8, "film_atoms_near_the_least": 2, "near_means_within_angstrom": 0.35}, "K–C": {"least_angstrom": 2.73, "mean_angstrom": 2.98, "film_atoms": 8, "film_atoms_near_the_least": 6, "near_means_within_angstrom": 0.35}}, "in_the_top_angstrom_of_a_cell_of_the_bare_face": "1 C and 3 Ti", "area_angstrom2": 149.9, "film_principal_strains": [-0.0191, -0.0389], "angle_as_laid_between_film_shortest_in_plane_bond_and_face_shortest_repeat_degrees": 25.3, "k_mesh": [3, 2, 1], "crystals": ["Ti₃AlC is indexed in Pm-3m, with a = 4.160 Å, as DFT relaxed it. It started from the Materials Project's entry mp-3271, which PET-MAD relaxed first."], "structure_relaxed_by_PET_MAD": {"cell_angstrom": [[8.826, 5.095, 0.0], [-2.942, 15.286, 0.0], [0.0, 0.0, 33.145]], "elements": ["Ti", "Ti", "Ti", "Ti", "Ti", "Ti", "Ti", "Ti", "Ti", "Ti", "Ti", "Ti", "Ti", "Ti", "Ti", "Al", "Al", "Al", "Al", "Al", "C", "C", "C", "C", "C", "Ti", "Ti", "Ti", "Ti", "Ti", "Ti", "Ti", "Ti", "Ti", "Ti", "Ti", "Ti", "Ti", "Ti", "Ti", "Al", "Al", "Al", "Al", "Al", "C", "C", "C", "C", "C", "Ti", "Ti", "Ti", "Ti", "Ti", "Ti", "Ti", "Ti", "Ti", "Ti", "Ti", "Ti", "Ti", "Ti", "Ti", "Al", "Al", "Al", "Al", "Al", "C", "C", "C", "C", "C", "Ti", "Ti", "Ti", "Ti", "Ti", "Ti", "Ti", "Ti", "Ti", "Ti", "Ti", "Ti", "Ti", "Ti", "Ti", "Al", "Al", "Al", "Al", "Al", "C", "C", "C", "C", "C", "K", "K", "K", "K", "K", "K", "K", "K", "K", "K", "K", "K", "K", "K", "K", "K", "K", "K", "K", "K", "K", "K", "K", "K", "K", "K", "K", "K", "K", "K", "K", "K"], "positions_angstrom": [[-1.457, 9.35, 5.651], [1.485, 14.445, 5.651], [7.369, 4.254, 5.651], [1.485, 4.254, 5.651], [4.427, 9.35, 5.651], [5.882, 11.871, 5.652], [-0.001, 11.871, 5.652], [2.94, 16.966, 5.652], [-0.001, 1.68, 5.652], [2.94, 6.775, 5.652], [4.396, 14.445, 5.651], [-1.488, 14.445, 5.651], [4.396, 4.254, 5.651], [7.338, 9.35, 5.651], [1.454, 9.35, 5.651], [2.941, 11.889, 5.5], [5.883, 16.984, 5.5], [2.941, 1.698, 5.5], [5.883, 6.793, 5.5], [-0.001, 6.793, 5.5], [5.883, 13.588, 6.771], [-0.001, 13.588, 6.771], [5.883, 3.397, 6.771], [-0.001, 3.397, 6.771], [2.941, 8.492, 6.771], [4.416, 12.74, 7.993], [-1.468, 12.74, 7.993], [1.474, 17.835, 7.993], [7.357, 7.644, 7.993], [1.474, 7.644, 7.993], [2.942, 10.188, 7.992], [5.884, 15.284, 7.992], [0.0, 15.284, 7.992], [5.884, 5.093, 7.992], [0.0, 5.093, 7.992], [1.469, 12.74, 7.992], [4.411, 17.835, 7.992], [1.469, 2.549, 7.992], [4.411, 7.644, 7.992], [7.353, 12.74, 7.992], [-0.0, 10.19, 7.977], [2.942, 15.285, 7.977], [5.884, 20.381, 7.977], [2.942, 5.095, 7.977], [5.884, 10.19, 7.977], [2.942, 11.889, 9.193], [5.884, 16.985, 9.193], [2.942, 1.698, 9.193], [5.884, 6.794, 9.193], [-0.0, 6.794, 9.193], [1.473, 11.03, 10.393], [4.412, 16.126, 10.392], [1.46, 0.836, 10.379], [4.404, 5.938, 10.382], [7.343, 11.03, 10.378], [2.944, 13.586, 10.404], [5.892, 18.68, 10.396], [2.93, 3.401, 10.371], [5.884, 8.492, 10.395], [0.006, 8.498, 10.383], [4.414, 11.035, 10.392], [-1.468, 11.03, 10.39], [1.48, 16.136, 10.392], [7.351, 5.931, 10.394], [1.472, 5.933, 10.372], [5.892, 13.585, 10.391], [0.004, 13.598, 10.386], [5.89, 3.39, 10.38], [-0.004, 3.397, 10.395], [2.938, 8.49, 10.39], [0.0, 10.186, 11.62], [2.943, 15.289, 11.628], [8.823, 5.088, 11.625], [2.924, 5.089, 11.601], [5.882, 10.192, 11.623], [-1.467, 9.339, 12.877], [1.48, 14.432, 12.879], [7.338, 4.248, 12.866], [1.469, 4.239, 12.877], [4.399, 9.316, 12.838], [5.872, 11.889, 12.878], [0.016, 11.936, 12.792], [2.948, 16.973, 12.892], [0.006, 1.708, 12.847], [2.931, 6.783, 12.843], [4.463, 14.434, 12.818], [-1.471, 14.429, 12.872], [4.432, 4.206, 12.765], [7.356, 9.341, 12.864], [1.459, 9.34, 12.882], [2.951, 11.879, 12.742], [5.894, 16.994, 12.715], [2.939, 1.704, 12.659], [5.878, 6.787, 12.718], [0.006, 6.789, 12.638], [5.899, 13.578, 13.932], [0.001, 13.594, 13.928], [2.91, 18.694, 13.908], [-0.006, 3.395, 13.9], [2.933, 8.463, 13.879], [4.641, 17.981, 16.029], [4.476, 22.744, 16.083], [5.108, 27.348, 15.844], [5.36, 31.923, 16.001], [8.71, 21.031, 15.873], [9.884, 25.337, 15.925], [0.565, 24.967, 16.247], [0.89, 28.975, 15.998], [2.084, 17.221, 19.966], [2.327, 21.713, 20.18], [2.851, 26.136, 20.06], [3.124, 30.553, 19.996], [6.389, 19.784, 19.987], [6.932, 24.27, 19.815], [7.104, 28.735, 20.062], [7.536, 33.139, 20.035], [4.281, 18.327, 23.896], [4.648, 22.786, 23.896], [5.016, 27.244, 23.896], [5.384, 31.703, 23.896], [8.693, 20.875, 23.896], [9.061, 25.333, 23.896], [0.603, 24.696, 23.896], [0.971, 29.155, 23.896], [2.074, 17.053, 27.645], [2.442, 21.512, 27.645], [2.81, 25.97, 27.645], [3.177, 30.429, 27.645], [6.487, 19.601, 27.645], [6.855, 24.06, 27.645], [7.222, 28.518, 27.645], [7.59, 32.976, 27.645]]}, "structure_relaxed_by_DFT": {"cell_angstrom": [[8.826, 5.095, 0.0], [-2.942, 15.286, 0.0], [0.0, 0.0, 33.145]], "elements": ["Ti", "Ti", "Ti", "Ti", "Ti", "Ti", "Ti", "Ti", "Ti", "Ti", "Ti", "Ti", "Ti", "Ti", "Ti", "Al", "Al", "Al", "Al", "Al", "C", "C", "C", "C", "C", "Ti", "Ti", "Ti", "Ti", "Ti", "Ti", "Ti", "Ti", "Ti", "Ti", "Ti", "Ti", "Ti", "Ti", "Ti", "Al", "Al", "Al", "Al", "Al", "C", "C", "C", "C", "C", "Ti", "Ti", "Ti", "Ti", "Ti", "Ti", "Ti", "Ti", "Ti", "Ti", "Ti", "Ti", "Ti", "Ti", "Ti", "Al", "Al", "Al", "Al", "Al", "C", "C", "C", "C", "C", "Ti", "Ti", "Ti", "Ti", "Ti", "Ti", "Ti", "Ti", "Ti", "Ti", "Ti", "Ti", "Ti", "Ti", "Ti", "Al", "Al", "Al", "Al", "Al", "C", "C", "C", "C", "C", "K", "K", "K", "K", "K", "K", "K", "K", "K", "K", "K", "K", "K", "K", "K", "K", "K", "K", "K", "K", "K", "K", "K", "K", "K", "K", "K", "K", "K", "K", "K", "K"], "positions_angstrom": [[-1.457, 9.35, 5.651], [1.485, 14.445, 5.651], [7.369, 4.254, 5.651], [1.485, 4.254, 5.651], [4.427, 9.35, 5.651], [5.882, 11.871, 5.652], [-0.001, 11.871, 5.652], [2.94, 16.966, 5.652], [-0.001, 1.68, 5.652], [2.94, 6.775, 5.652], [4.396, 14.445, 5.651], [-1.488, 14.445, 5.651], [4.396, 4.254, 5.651], [7.338, 9.35, 5.651], [1.454, 9.35, 5.651], [2.941, 11.889, 5.5], [5.883, 16.984, 5.5], [2.941, 1.698, 5.5], [5.883, 6.793, 5.5], [-0.001, 6.793, 5.5], [5.883, 13.588, 6.771], [-0.001, 13.588, 6.771], [5.883, 3.397, 6.771], [-0.001, 3.397, 6.771], [2.941, 8.492, 6.771], [4.416, 12.74, 7.993], [-1.468, 12.74, 7.993], [1.474, 17.835, 7.993], [7.357, 7.644, 7.993], [1.474, 7.644, 7.993], [2.942, 10.188, 7.992], [5.884, 15.284, 7.992], [0.0, 15.284, 7.992], [5.884, 5.093, 7.992], [0.0, 5.093, 7.992], [1.469, 12.74, 7.992], [4.411, 17.835, 7.992], [1.469, 2.549, 7.992], [4.411, 7.644, 7.992], [7.353, 12.74, 7.992], [0.0, 10.19, 7.977], [2.942, 15.285, 7.977], [5.884, 20.381, 7.977], [2.942, 5.095, 7.977], [5.884, 10.19, 7.977], [2.942, 11.889, 9.193], [5.884, 16.985, 9.193], [2.942, 1.698, 9.193], [5.884, 6.794, 9.193], [0.0, 6.794, 9.193], [1.464, 11.032, 10.384], [4.402, 16.131, 10.382], [1.456, 0.837, 10.373], [4.401, 5.94, 10.374], [7.338, 11.034, 10.369], [2.943, 13.595, 10.392], [5.882, 18.691, 10.387], [2.934, 3.408, 10.368], [5.881, 8.506, 10.381], [-0.0, 8.507, 10.374], [4.42, 11.032, 10.384], [-1.465, 11.037, 10.385], [1.48, 16.135, 10.383], [7.362, 5.937, 10.386], [1.476, 5.935, 10.37], [5.886, 13.586, 10.42], [0.002, 13.592, 10.416], [5.887, 3.394, 10.414], [-0.004, 3.394, 10.422], [2.94, 8.491, 10.421], [-0.003, 10.184, 11.633], [2.939, 15.294, 11.641], [8.826, 5.09, 11.642], [2.926, 5.093, 11.613], [5.888, 10.198, 11.638], [-1.459, 9.358, 12.899], [1.493, 14.436, 12.894], [7.345, 4.275, 12.89], [1.495, 4.252, 12.898], [4.426, 9.329, 12.865], [5.865, 11.882, 12.893], [0.019, 11.911, 12.83], [2.937, 16.974, 12.905], [0.016, 1.691, 12.874], [2.942, 6.765, 12.87], [4.442, 14.459, 12.851], [-1.486, 14.424, 12.894], [4.415, 4.23, 12.811], [7.351, 9.353, 12.88], [1.449, 9.354, 12.898], [2.948, 11.879, 12.737], [5.882, 16.992, 12.719], [2.938, 1.704, 12.66], [5.879, 6.797, 12.713], [0.008, 6.794, 12.634], [5.895, 13.584, 13.91], [0.006, 13.594, 13.91], [2.915, 18.699, 13.896], [0.002, 3.4, 13.873], [2.933, 8.471, 13.843], [4.643, 17.955, 16.017], [4.441, 22.706, 16.024], [5.114, 27.334, 15.836], [5.418, 31.958, 16.043], [8.686, 21.032, 15.871], [9.831, 25.308, 16.008], [0.608, 24.958, 16.217], [0.907, 28.944, 16.005], [2.051, 17.195, 20.033], [2.382, 21.681, 20.179], [2.798, 26.126, 20.069], [3.129, 30.569, 20.061], [6.429, 19.781, 20.027], [6.869, 24.251, 19.927], [7.17, 28.719, 20.071], [7.523, 33.149, 20.11], [4.285, 18.334, 23.901], [4.653, 22.793, 23.901], [5.02, 27.251, 23.901], [5.388, 31.71, 23.901], [8.698, 20.882, 23.901], [9.066, 25.34, 23.901], [0.608, 24.704, 23.901], [0.975, 29.162, 23.901], [2.079, 17.06, 27.65], [2.446, 21.519, 27.65], [2.814, 25.977, 27.65], [3.182, 30.436, 27.65], [6.491, 19.608, 27.65], [6.859, 24.066, 27.65], [7.227, 28.525, 27.65], [7.594, 32.984, 27.65]]}, "work_of_adhesion_is_capped": "The calculated work to part is larger than the metal's own work of cohesion, so the work of adhesion is the latter. The work to part is the interface's, and a margin of under about 0.1 J/m² doesn't settle which would break first.", "run_times": ["search of a film's placings with PET-MAD (132 atoms): 81 s on 16 vCPUs (AMD EPYC).", "r²SCAN+rVV10 relaxation of a slab, 5 runs (32 to 132 atoms): 44 to 491 s each on 16 vCPUs (AMD EPYC, Intel Xeon)."]}